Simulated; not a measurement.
{"formula": "LiPdAl2", "space_group": "Fm-3m", "property": "plasma frequency and Fermi velocity", "method": {"name": "r²SCAN", "program": "The DFT code and BoltzTraP2 26.3.1", "known_error": "In our tests on 28 metals, its plasma frequencies missed the measured ones by 13% in the median and were mostly too high, most of all in the magnets Fe and FeSn, at 1.7 and 2.6 times the measured."}, "notes": ["BoltzTraP2 interpolated the bands from 120 irreducible k-points. The sums over the Fermi surface are at 300 K, without spin–orbit coupling. The plasma frequency is Drude's, unscreened. All electrons are taken to have one mean free path λ, which isn't calculated. Correlations that make electrons heavier are left out."], "values": {"plasma_frequency_eV": 7.3, "rms_fermi_velocity_1e5_m_per_s": 11.5, "resistivity_times_mean_free_path_1e-16_ohm_m2": 10.8}, "structure": {"cell": {"a": 6.062}, "sites": [["Li", "4a", 0, 0, 0], ["Pd", "4b", 0.5, 0.5, 0.5], ["Al", "8c", 0.25, 0.25, 0.25]], "relaxed_in": "r²SCAN", "starting_structure": "a measured one from the Crystallography Open Database"}, "ground_state": {"method": "r²SCAN", "program": "dft", "energy_above_hull_meV_per_atom": 0, "magnetic_order": "none"}, "run_times": {"this_property": ["r²SCAN single point with band energies, 3 runs (4 atoms, 9×9×9 k-mesh): from 5 s (bands at 56 k-points) to 6 s (bands at 320 k-points) on 4 vCPUs (AMD EPYC), summing to 16 s.", "BoltzTraP2, band interpolation and Boltzmann transport, 2 runs (4 atoms, 3 bands): 7 s (120 irreducible k-points) and 8 s (56 irreducible k-points) on 4 vCPUs (AMD EPYC).", "Together these used 2.1 vCPU-minutes."]}}